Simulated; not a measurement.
{"formula": "CrSnO4", "space_group": "P2_1/c", "property": "magnetic ground state among collinear orders", "method": {"name": "r²SCAN", "program": "dft", "known_error": "On insulators without a U in our tests, it told rightly whether a magnet has a net moment or is an antiferromagnet in 124 of 135, missed measured ordered moments by 0.4 μB on average, and gave an order to 9 of 22 that really have none. Its competing phases and elements may have used any of our builds. Put on one zero, their energies agreed within 0.13 meV per atom in nine of ten, but about one magnetic run in fifty ended in another state."}, "notes": ["The moments are spins alone, and a site's is that within a sphere whose radius is about 0.4 of its atom's shortest bond.", "A label such as O1 counts that element's sites, in the structure's order.", "The values with spin–orbit coupling rest on a further run, with no atom moved and the spins started along c. All the others leave it out."], "caution": "Some of these results are doubtful; see the notes after them.", "structure": {"cell": {"a": 5.478, "b": 4.602, "c": 5.487, "beta": 111.46}, "sites": [["Cr", "2a", 0, 0, 0], ["Sn", "2d", 0.5, 0, 0.5], ["O", "4e", 0.1338, 0.2087, 0.3365], ["O", "4e", 0.3388, 0.6735, 0.636]], "relaxed_in": "r²SCAN", "starting_structure": "a calculated one from the Alexandria database"}, "values": {"magnetic_order": "ferromagnetic", "kind_of_order_is_decided_in_this_method": true, "net_moment_μB_per_formula_unit": 2.0, "magnetisation_T": 0.36, "site_moments_μB": {"Cr": 1.79, "O1": -0.09}, "with_spin_orbit": {"sizes_of_spin_moments_μB": {"Cr": 1.78}, "net_spin_moment_μB_per_formula_unit": 2.0}, "without_it_on_the_same_k_points": {"sizes_of_spin_moments_μB": {"Cr": 1.78}, "net_spin_moment_μB_per_formula_unit": 2.0}, "list_of_orders": [{"order": "parallel spins", "energy_meV_per_magnetic_atom": 0}, {"order": "spins opposed in none of the Cr–Cr pairs at 3.58 Å and half at 5.48 Å", "energy_meV_per_magnetic_atom": 1.0}, {"order": "spins opposed in 1/4 of the Cr–Cr pairs at 3.58 Å and 1/4 at 5.48 Å", "energy_meV_per_magnetic_atom": 18.0}, {"order": "spins opposed in half of the Cr–Cr pairs at 3.58 Å and half at 5.48 Å", "energy_meV_per_magnetic_atom": 33}, {"order": "spins opposed in all of the Cr–Cr pairs at 3.58 Å and half at 5.48 Å", "energy_meV_per_magnetic_atom": 72}]}, "ground_state": {"method": "r²SCAN", "program": "dft", "energy_above_hull_meV_per_atom": 73}, "notes_on_the_results": {"notes": ["By their coarse meshes of k-points, the list's energies can be several meV off.", "Learned potentials relaxed some other structures of this formula and put them higher, and DFT didn't calculate them, so one may still be lower.", "This is the lowest state found from 17 collinear starts. The list's distances and energies, per Cr, are from rougher runs with fewer k-points, on the structure relaxed from parallel spins. With the full k-points, and relaxed only where that promised a gain, the best other state lies 1.1 meV per Cr higher. The list leaves out further states, from +36 up.", "Without a U, the gap in r²SCAN of a compound with moments on an open d shell can be several times too narrow."]}}